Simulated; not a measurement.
{"property": "how strain changes a hop's barrier", "host": "orthorhombic NiSi", "formula": "NiSi", "defect": "Zr on a site of Ni paired with a vacancy of Ni", "symbol": "Zr_Ni–v_Ni", "method": "Plane-wave PAW DFT, in a supercell of 96 sites with 4×4×4 k-points, Methfessel–Paxton smearing of 0.2 eV and the defect's own symmetry, at 0 K and without vibrations, dispersion or spin–orbit coupling. The starts are the lowest form and the highest saddle of the lowest path for long-range travel that a search with elastic bands had found in r²SCAN, without strain and with an older build. That path keeps the vacancy within 4.3 Å of the guest. PBEsol relaxed the atoms to 0.005 eV/Å without strain, and to 0.01 at each strain of the series. The saddle, to twice those forces, came from a minimum-mode search on 2×2×2 k-points that tested its curvature and order once but not its ends, and was mostly followed by relaxations across that mode and our own Newton steps along it. r²SCAN and RPBE each moved the atoms again, without strain. Each method has its own lattice and elastic constants, and its cutoff's middle is 390 eV in PBEsol, 570 eV in r²SCAN and 390 eV in RPBE. Each relaxed cell was searched for lower electronic states of that symmetry. A strained one starts from the unstrained structure and magnetic order, so another form may come lower under strain. Dipoles come from the stress less the perfect supercell's, averaged over the defect's own symmetry.", "known_error": "This kind missed its check against measurements. The main methods missed five measured migration volumes, all small and four of them in metals, by 93% of their mean size on average, and one in its sign. PBEsol came within 15% on average of ten activation volumes of diffusion in Cu, Ag, Au and Al, but those are mostly the vacancy's formation. Five interstitials' anisotropies at rest in bcc metals came within 4% on average, though four were measured only as one range. No compound or saddle's anisotropy was checked. The k-mesh suits the barrier and the migration volume, in which its error mostly cancels, but is coarse for each state's own relaxation volume and dipole. ", "definitions": "Strain and stress are positive in tension. The conventional cell's a lies along x and its b in the plane of x and y, and tensors are listed as xx, yy, zz, yz, xz and xy. The elastic dipole is minus the formation energy's slope in the strain, with the atoms' chemical potentials fixed. The relaxation volume is that energy's slope in the pressure, where 1 Å³ is 6.24 meV/GPa. It's the crystal's change of volume at a fixed number of sites. An atom's listed neighbours are only its nearest, and may leave out bonds that are over about a tenth longer. So these volumes and the series leave out the new site that a vacancy's atom may take elsewhere, which its formation volume and enthalpy would include. The barrier is the saddle's energy over the lowest form's, which needn't lie beside it, and leaves out the defect's formation. The migration dipole is the saddle's less the mean over the lowest form's orientations, and a positive migration volume means that pressure raises the barrier. Under biaxial strain the crystal is a film on the named plane with a free face, and under uniaxial stress a bar along the named direction with free sides, both by linear elasticity.", "notes": ["In this host the slopes under biaxial strain or uniaxial stress depend on the k-mesh, and are rough. In four repeats on a finer k-mesh in this host, a slope under biaxial strain or uniaxial stress moved by 12 to 43% of its record's largest.", "Another form lay within 0.15 eV of the lowest, and could fall below it under strain.", "Another path's top lay within 0.15 eV of this saddle, and could come lower under strain.", "Without strain, one such path runs only along one line, or any equivalent one, and the search found none as low that spreads further."], "host_crystal": {"space_group": "Pnma", "a_b_c_Å": {"PBEsol": [5.099, 3.359, 5.511], "r²SCAN": [5.111, 3.345, 5.568], "RPBE": [5.213, 3.378, 5.667]}, "volume_per_atom_Å3": {"PBEsol": 11.8, "r²SCAN": 11.9, "RPBE": 12.48}, "bulk_modulus_GPa": {"PBEsol": 182, "r²SCAN": 179, "RPBE": 156}, "elastic_constants_in_PBEsol_GPa": {"C11": 294, "C12": 178, "C13": 100, "C22": 244, "C23": 165, "C33": 246, "C44": 119, "C55": 142, "C66": 141}}, "lowest_form": {"structure_in_PBEsol": {"point_group_within_0.04_Å": "1", "in_words": "One Zr has 2 Ni at 2.56 to 2.60 Å, 2 Si at 2.57 to 2.59 Å, 3 Si at 2.76 to 2.83 Å and 1 Ni at 2.80 Å, and lies 0.98 Å from a site of Si, which in the perfect crystal has 6 neighbours at a mean 2.33 Å. One Si has 3 Ni at 2.44 to 2.53 Å and 5 Si at 2.44 to 2.66 Å, and lies 0.34 Å from a site of Ni, which in the perfect crystal has 6 neighbours at a mean 2.33 Å. A site of Ni, which in the perfect crystal has 6 neighbours at a mean 2.33 Å, is empty, with 1 Zr at 1.38 Å, 3 Si at 2.19 to 2.26 Å and 2 Si at 2.57 to 2.67 Å from its middle. The host's other largest moves are Si by 0.33 Å.", "nearest_atoms_Å": ["Si -1.47 0.73 1.45", "Zr 0.57 0.20 -0.38", "Si -0.68 -0.94 -2.56", "Si 0.01 -2.51 0.22", "Si 2.45 -2.53 -1.58", "Ni 0.79 0.72 2.36", "Si -0.74 2.50 2.97", "Si -0.72 -1.04 2.98", "Ni -1.61 2.40 -0.36", "Si 1.90 -1.09 1.40", "Ni -1.72 -1.03 -0.35", "Ni 0.98 2.62 -1.12", "Si 2.66 0.84 -1.77", "Si -3.34 2.49 1.09", "Si -3.40 -1.02 1.13", "Si -2.55 0.75 3.88"]}, "Bader_charges_and_volumes_in_PBEsol": "Zr +1.40 e and 13.5 Å³; Si +0.07 e and 13.7 Å³; the perfect host's Ni -0.57 e and 12.2 Å³; the perfect host's Si +0.57 e and 11.4 Å³", "elastic_dipole_eV": {"PBEsol": [6.1, 9.3, 7.4, -6.0, -0.5, 3.3], "r²SCAN": [6.5, 10.6, 8.2, -5.6, 0.0, 3.1], "RPBE": [6.4, 7.4, 6.3, -6.0, -0.9, 2.6]}, "relaxation_volume_Å3": {"PBEsol": 6.4, "r²SCAN": 7.3, "RPBE": 6.8}}, "saddle": {"structure_in_PBEsol": {"point_group_within_0.04_Å": "1", "in_words": "One Zr has 6 Si at 2.50 to 2.78 Å, 1 Ni at 2.62 Å and 1 Ni at 2.79 Å, and lies 0.58 Å from a site of Ni, which in the perfect crystal has 6 neighbours at a mean 2.33 Å. One Ni lies between the sites, with 3 Si at 2.11 to 2.19 Å. A site of Ni, which in the perfect crystal has 6 neighbours at a mean 2.33 Å, is empty, with 5 Si at 2.12 to 2.37 Å and 1 Si at 2.75 Å from its middle. A site of Ni, which in the perfect crystal has 6 neighbours at a mean 2.33 Å, is empty, with 1 Si at 2.06 Å, 1 Si at 2.23 Å and 4 Si at 2.54 to 2.88 Å from its middle. The host's other largest moves are Si by 0.57 Å, Si by 0.53 Å, Si by 0.51 Å and Si by 0.37 Å.", "nearest_atoms_Å": ["Zr 0.28 0.06 1.39", "Ni -0.49 -0.44 -1.07", "Si 0.89 -2.91 -1.38", "Si 1.34 0.59 -1.27", "Si -0.99 -1.62 -2.80", "Si 1.00 3.41 -1.36", "Si -0.78 1.89 -2.13", "Si -2.06 0.20 0.32", "Si -1.42 -3.04 0.42", "Si -1.44 3.45 0.37", "Si 1.93 2.04 1.34", "Si 2.02 -1.73 1.50", "Si -0.80 -1.45 3.25", "Si -0.79 1.78 3.18", "Ni 2.78 0.20 2.61", "Si 1.02 0.19 4.06"]}, "Bader_charges_and_volumes_in_PBEsol": "Zr +1.26 e and 13.8 Å³; Ni -0.75 e and 13.3 Å³", "elastic_dipole_eV": {"PBEsol": [24.6, 11.4, 9.2, -1.1, 6.5, 5.2], "r²SCAN": [25.2, 12.7, 10.6, -0.5, 6.6, 5.9], "RPBE": [21.8, 10.6, 9.0, -0.7, 6.0, 5.3]}, "relaxation_volume_Å3": {"PBEsol": 13.3, "r²SCAN": 14.2, "RPBE": 14.0}}, "hop": {"largest_moves_between_its_ends": "Ni by (-0.9, 1.8, -0.9) Å", "barrier_eV": {"PBEsol": 2.21, "r²SCAN": 2.22, "RPBE": 1.92}, "migration_dipole_eV": {"PBEsol": [18.5, 2.1, 1.8, -1.1, 6.5, 5.2], "r²SCAN": [18.7, 2.2, 2.4, -0.5, 6.6, 5.9], "RPBE": [15.4, 3.2, 2.7, -0.7, 6.0, 5.3]}, "migration_volume_Å3": {"PBEsol": 6.9, "r²SCAN": 6.9, "RPBE": 7.2}, "slopes_of_the_barrier": {"meV_per_%_of_biaxial_strain": {"(0 0 1)": {"PBEsol": -187, "r²SCAN": -185, "RPBE": -159}}, "meV_per_%_of_strain_under_uniaxial_stress": {"[1 0 0]": {"PBEsol": -171, "r²SCAN": -172, "RPBE": -131}}}, "classical_rates_with_an_assumed_prefactor_of_1e13_per_s": {"at_400_°C": {"log10_of_hops_per_s": {"PBEsol": -3.5, "r²SCAN": -3.7, "RPBE": -1.4}, "factor_at_1_GPa_of_pressure": {"PBEsol": 0.48, "r²SCAN": 0.48, "RPBE": 0.46}, "range_of_the_methods_in_decades": 2.3}}}, "agreement_of_the_methods": "Each of the defect's volumes and slopes has 3 methods. Of the 5 that aren't close to zero, they agree on every sign, and their range is a median 13% of the largest size.", "series_in_PBEsol": {"hydrostatic_pressure": {"volume_change_%": [-1.5, 0.0, 1.5], "pressure_GPa": [2.82, 0.0, -2.63], "lowest_form": {"mean_distance_from_Zr_to_its_3_nearest_Ni_Å": [2.637, 2.652, 2.668], "mean_distance_from_an_empty_site_of_Ni_to_its_neighbours_less_any_that_has_left_its_site_Å": [2.206, 2.217, 2.228]}, "saddle": {"mean_distance_from_Zr_to_its_6_nearest_Si_Å": [2.618, 2.629, 2.64], "mean_distance_from_an_empty_site_of_Ni_to_its_neighbours_less_any_that_has_left_its_site_Å": [2.406, 2.418, 2.431]}, "barrier_eV": [2.327, 2.209, 2.092]}, "biaxial_strain_on_(0 0 1)": {"strain_%": [-2.0, -1.0, 0.0, 1.0, 2.0], "stress_GPa": [-6.68, -3.2, 0.0, 2.91, 5.59], "volume_change_per_unit_strain": 0.92, "lowest_form": {"mean_distance_from_Zr_to_its_3_nearest_Ni_Å": [2.644, 2.648, 2.652, 2.658, 2.665], "mean_distance_from_an_empty_site_of_Ni_to_its_neighbours_less_any_that_has_left_its_site_Å": [2.186, 2.202, 2.217, 2.231, 2.245]}, "saddle": {"mean_distance_from_Zr_to_its_6_nearest_Si_Å": [2.611, 2.62, 2.629, 2.638, 2.647], "mean_distance_from_an_empty_site_of_Ni_to_its_neighbours_less_any_that_has_left_its_site_Å": [2.384, 2.401, 2.418, 2.435, 2.45]}, "barrier_eV": [2.602, 2.4, 2.209, 2.024, 1.84]}, "uniaxial_stress_along_[1 0 0]": {"strain_%": [-1.0, 0.0, 1.0], "stress_GPa": [-1.74, 0.0, 1.46], "volume_change_per_unit_strain": 0.32, "lowest_form": {"mean_distance_from_Zr_to_its_3_nearest_Ni_Å": [2.635, 2.652, 2.673], "mean_distance_from_an_empty_site_of_Ni_to_its_neighbours_less_any_that_has_left_its_site_Å": [2.215, 2.217, 2.218]}, "saddle": {"mean_distance_from_Zr_to_its_6_nearest_Si_Å": [2.628, 2.629, 2.629], "mean_distance_from_an_empty_site_of_Ni_to_its_neighbours_less_any_that_has_left_its_site_Å": [2.42, 2.418, 2.417]}, "barrier_eV": [2.394, 2.209, 2.055]}}, "run_times": ["PBEsol relaxation and search for lower states of the perfect supercell, in the DFT code (96 atoms): 40 s on 32 vCPUs (AMD EPYC).", "PBEsol relaxation and search for lower states, in the DFT code (95 atoms): 418 s on 32 vCPUs (Intel Xeon).", "PBEsol relaxations and searches for lower states under strain of the perfect supercell, in the DFT code, 3 runs (96 atoms): 86 to 167 s each on 32 vCPUs (AMD EPYC).", "PBEsol relaxations and searches for lower states under strain, in the DFT code, 3 runs (95 atoms): 384 to 1,155 s each on 32 vCPUs (AMD EPYC, Intel Xeon).", "PBEsol saddle search, in the DFT code (95 atoms): 147 s on 32 vCPUs (AMD EPYC).", "PBEsol saddle search and search for lower states, in the DFT code (95 atoms): 205 s on 32 vCPUs (AMD EPYC).", "PBEsol saddle searches and searches for lower states under strain, in the DFT code, 3 runs (95 atoms): 412 to 1,007 s each on 32 vCPUs (AMD EPYC, Intel Xeon).", "r²SCAN relaxation and search for lower states of the perfect supercell, in the DFT code (96 atoms): 93 s on 32 vCPUs (AMD EPYC).", "r²SCAN relaxation and search for lower states, in the DFT code (95 atoms): 640 s on 32 vCPUs (Intel Xeon).", "r²SCAN saddle search and search for lower states, in the DFT code (95 atoms): 861 s on 32 vCPUs (AMD EPYC).", "RPBE relaxation and search for lower states of the perfect supercell, in the DFT code (96 atoms): 44 s on 32 vCPUs (AMD EPYC).", "RPBE relaxation and search for lower states, in the DFT code (95 atoms): 567 s on 32 vCPUs (Intel Xeon).", "RPBE saddle search and search for lower states, in the DFT code (95 atoms): 376 s on 32 vCPUs (Intel Xeon)."]}